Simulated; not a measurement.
{"formula": "Ni5Pt6", "space_group": "P1", "property": "magnetic ground state among collinear orders", "method": {"name": "r²SCAN", "program": "dft", "known_error": "On metals of V to Ni other than oxides and halides in our tests, it told rightly whether a magnet has a net moment or is an antiferromagnet in 82 of 96, made strong magnets' net moments 14% too large on average, and gave moments to 13 of 22 that have no magnetic order. Its competing phases and elements may have used one too. Put on one zero, their energies agreed within 0.13 meV per atom in nine of ten, but about one magnetic run in fifty ended in another state."}, "notes": ["The moments are spins alone, and a site's is that within a sphere whose radius is about 0.4 of its atom's shortest bond.", "A label such as Ni1 counts that element's sites, in the structure's order.", "The values with spin–orbit coupling rest on a further run, with no atom moved and the spins started along c. All the others leave it out.", "Moments that are too large can reverse the polarisation's sign, as they do in iron.", "In our tests r²SCAN made most magnetic metals' net moments too large, a few by over half. A weak moment can be several times too large, and even a large one may not be real."], "caution": "Some of these results are doubtful; see the notes after them.", "structure": {"cell": {"a": 4.587, "b": 5.988, "c": 6.02, "alpha": 107.52, "beta": 104.83, "gamma": 97.57}, "sites": [["Ni", "1a", 0, 0, 0], ["Ni", "1a", 0.0936, 0.8238, 0.3613], ["Ni", "1a", 0.3593, 0.2673, 0.4498], ["Ni", "1a", 0.7317, 0.5494, 0.9075], ["Ni", "1a", 0.9136, 0.1846, 0.6322], ["Pt", "1a", 0.1878, 0.6267, 0.7243], ["Pt", "1a", 0.2649, 0.4516, 0.0836], ["Pt", "1a", 0.4604, 0.099, 0.8083], ["Pt", "1a", 0.5435, 0.9146, 0.1849], ["Pt", "1a", 0.6535, 0.74, 0.5504], ["Pt", "1a", 0.8241, 0.3625, 0.2752]], "relaxed_in": "r²SCAN", "starting_structure": "a calculated one from the Alexandria database"}, "values": {"magnetic_order": "ferromagnetic", "kind_of_order_is_decided_in_this_method": true, "net_moment_μB_per_formula_unit": 6.63, "magnetisation_T": 0.52, "site_moments_μB": {"Ni1": 1.02, "Ni2": 0.97, "Ni3": 1.01, "Ni4": 0.97, "Ni5": 1.05, "Pt1": 0.35, "Pt2": 0.35, "Pt3": 0.34, "Pt4": 0.36, "Pt5": 0.35, "Pt6": 0.33}, "spin_polarisation_at_fermi_level_percent": -57, "with_spin_orbit": {"sizes_of_spin_moments_μB": {"Ni": 0.97, "Pt": 0.32}, "net_spin_moment_μB_per_formula_unit": 6.31}, "without_it_on_the_same_k_points": {"sizes_of_spin_moments_μB": {"Ni": 0.99, "Pt": 0.33}, "net_spin_moment_μB_per_formula_unit": 6.49}, "list_of_orders": [{"order": "parallel spins", "energy_meV_per_magnetic_atom": 0}, {"order": "spins opposed in none of the Ni2–Ni3 pairs at 2.60 Å, none of the Ni3–Ni5 pairs at 2.61 Å, none of the Ni1–Ni4 pairs at 2.64 Å, none of the Ni4–Ni5 pairs at 2.69 Å and all of the Ni1–Ni5 pairs at 2.72 Å", "energy_meV_per_magnetic_atom": 52}, {"order": "spins opposed in none of the Ni2–Ni3 pairs at 2.60 Å, none of the Ni3–Ni5 pairs at 2.61 Å, none of the Ni1–Ni4 pairs at 2.64 Å, all of the Ni4–Ni5 pairs at 2.69 Å and none of the Ni1–Ni5 pairs at 2.72 Å", "energy_meV_per_magnetic_atom": 52}, {"order": "spins opposed in all of the Ni2–Ni3 pairs at 2.60 Å, none of the Ni3–Ni5 pairs at 2.61 Å, all of the Ni1–Ni4 pairs at 2.64 Å, none of the Ni4–Ni5 pairs at 2.69 Å and none of the Ni1–Ni5 pairs at 2.72 Å", "energy_meV_per_magnetic_atom": 70}]}, "ground_state": {"method": "r²SCAN", "program": "dft", "energy_above_hull_meV_per_atom": 48}, "notes_on_the_results": {"notes": ["By their coarse meshes of k-points, the list's energies can be several meV off.", "The polarisation is averaged over about 0.1 eV, and is negative since it favours the minority spin.", "This is the lowest state found from 42 collinear starts. The list's distances and energies, per Ni, are from rougher runs with fewer k-points, on the structure relaxed from parallel spins. With the two compared states relaxed and with the full k-points, the best other state lies 50 meV per Ni higher. The list leaves out further states, from +54 up."]}}